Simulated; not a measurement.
{"formula": "Ba2Cu2AlF12", "space_group": "P-1", "property": "electronic permittivity and Born charges", "method": {"name": "HSE06 perturbation theory, with the ions held, on the structure from r²SCAN, in its magnetic order", "program": "dft", "known_error": "In our tests of HSE06 on 15 magnetic insulators, beside four in which it gave no value or didn't finish, the electronic permittivity was typically 6% from the measured one, and no crystal's mean error was much over 10%, except in two compounds of Eu, whose values were 20 and 51% too high."}, "notes": ["The indices and the reflectance, at normal incidence, hold well below the gap and above the vibrations, and the polarisability is by Clausius and Mossotti's relation. A single permittivity is a mean over directions, and the single index and the reflectance follow from the mean electronic permittivity. The principal indices are listed lowest first, and the birefringence is their spread.", "Tensors have x along a and y in the plane of a and b, and a Born tensor is that of the atom at its site's listed position, with a row for each direction of the field. An element's sites are numbered in the structure's order.", "The remaining notes are on the crystal's structure and ground state.", "r²SCAN can choose the wrong magnetic order, or give one to a crystal that really has none."], "caution": "Some of these results are doubtful; see the notes after them.", "structure": {"cell": {"a": 5.196, "b": 6.824, "c": 7.37, "alpha": 64.43, "beta": 70.61, "gamma": 73.6}, "sites": [["Ba", "2i", 0.2027, 0.2957, 0.2628], ["Cu", "2i", 0.4482, 0.7264, 0.3274], ["Al", "1a", 0, 0, 0], ["F", "2i", 0.0454, 0.7296, 0.0056], ["F", "2i", 0.1007, 0.8937, 0.2454], ["F", "2i", 0.2544, 0.4689, 0.5372], ["F", "2i", 0.323, 0.8526, 0.528], ["F", "2i", 0.3597, 1.0179, 0.8553], ["F", "2i", 0.4569, 0.4111, 0.8596]], "relaxed_in": "r²SCAN", "starting_structure": "a guess, made by putting other elements into another crystal's structure, and relaxing or resizing it with learned potentials"}, "values": {"electronic_permittivity": 4.07, "refractive_index": 2.02, "principal_refractive_indices": [1.582, 1.592, 2.675], "birefringence": 1.093, "reflectance_below_the_gap": 0.114, "electronic_polarisability_Å3_per_formula_unit": 26.5, "electronic_permittivity_tensor": [[2.67, -0.55, 0.57], [-0.55, 4.75, -2.26], [0.57, -2.26, 4.78]], "born_charges_e": [{"site": "Ba", "mean": 2.81, "tensor": [[2.74, -0.04, -0.06], [-0.26, 3.1, 0.16], [0.29, -0.29, 2.59]]}, {"site": "Cu", "mean": 1.25, "tensor": [[2.17, 0.36, -0.49], [0.19, 1.13, 1.9], [-0.16, 1.39, 0.45]]}, {"site": "Al", "mean": 4.36, "tensor": [[3.26, 0.09, 1.31], [1.26, 2.56, -4.26], [-1.3, 0.36, 7.27]]}, {"site": "F1", "mean": -1.39, "tensor": [[-1.0, -0.05, -0.33], [-0.32, -1.46, 0.72], [0.14, 0.16, -1.7]]}, {"site": "F2", "mean": -2.11, "tensor": [[-1.94, 0.45, -0.8], [2.33, -1.91, 1.48], [-2.48, 1.11, -2.48]]}, {"site": "F3", "mean": 1.63, "tensor": [[-0.92, -0.87, 1.01], [-0.74, 2.7, -3.83], [0.82, -3.61, 3.11]]}, {"site": "F4", "mean": -1.03, "tensor": [[-0.9, 0.28, 0.28], [-0.01, -2.29, -1.34], [0.02, 0.89, 0.1]]}, {"site": "F5", "mean": -2.26, "tensor": [[-0.88, 0.31, -0.09], [-1.87, -2.55, 2.42], [2.27, 1.73, -3.34]]}, {"site": "F6", "mean": -1.09, "tensor": [[-0.9, -0.49, -0.18], [0.06, 0, 0.62], [-0.25, -1.55, -2.36]]}]}, "ground_state": {"method": "r²SCAN", "program": "dft", "energy_above_hull_meV_per_atom": 0, "magnetic_order": "antiferromagnetic", "kind_of_order_is_decided_in_this_method": false}, "notes_on_the_results": {"notes": ["Where the gap without exact exchange is narrow or closed, as it is here, HSE06's electronic permittivity can be far off.", "In HSE06, a Born charge on F is over +5 e in one direction, as in very few of our runs. So the electrons may be near an instability, and these values far off.", "The structure's stability wasn't tested in HSE06. In PBEsol+U a vibration at Γ is imaginary, at 574i cm⁻¹.", "The remaining notes are on the crystal's structure and ground state.", "The magnetic order is undecided, since the lowest states are too close to rank with confidence.", "Without a U, the gap in r²SCAN of a compound with moments on an open d shell can be several times too narrow."]}, "run_times": {"this_property": ["HSE06 single point (34 atoms, 20 k-points, spin-polarised): 82 s on 16 vCPUs (Intel Xeon).", "HSE06 DFPT permittivity and Born charges with their ground state (34 atoms, 20 k-points, further k-points of its own for the field's response, spin-polarised): 33 min on 32 vCPUs (Intel Xeon).", "Together these used 18 vCPU-hours."]}}